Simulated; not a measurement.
{"formula": "Gd2GeB2O8", "space_group": "Pbcn", "property": "phonon spectrum", "method": {"name": "harmonic phonons by finite displacements in r²SCAN", "program": "The DFT code for the forces and phonopy 4.13 for the interpolation, with our own scripts for the force constants and sums", "known_error": "In our tests of r²SCAN on magnetic insulators, mostly with a U, the highest optical frequency at Γ, without any longitudinal shift, was typically 1% from the measured one and at worst 35% (17 crystals), and the entropy, which lacks the spins' part, up to 22% too low (4)."}, "notes": ["The force constants are from frozen waves at 8 distinct wavevectors, on a superlattice that is at least 8 Å across.", "The LO–TO splitting is from Born charges and ε∞ found by perturbation theory with PBEsol, on the crystal as relaxed in PBEsol, so the longitudinal modes and the highest frequency are less sure than the rest.", "On a superlattice under 10 Å across the displacements may be off by 5% or more, since it has few of the long waves on which they rest.", "The sums over the modes are given whether or not the crystal survives to each temperature, and leave out anharmonicity, thermal expansion and the spins' part.", "An instability between the calculated wavevectors could be missed, as could a weak one to a uniform strain.", "The Debye temperature is that of a Debye spectrum with the same mean frequency, and can lie far from the usual one, which rests on the sound waves.", "The dispersion's lines are in the reciprocal axes of the conventional cell, and run from Γ up to the wave that doubles the primitive cell. A point with * is interpolated, which is least sure for the lowest branches, and can make a real mode imaginary. At ζ = 0 the longitudinal modes have their shift for that direction. On a superlattice under 10 Å across, a low mode with * can be off by half or more, as one was in our test of HfVGe. Only the lowest and the highest modes are listed, and … stands for the rest.", "Wavevectors q are in the reciprocal axes of the conventional cell.", "The remaining notes are on the crystal's structure and ground state.", "The gap in r²SCAN is typically 20 to 30% too narrow, by our tests.", "r²SCAN can choose the wrong magnetic order, or give one to a crystal that really has none."], "caution": "The crystal's structure or ground state is in some doubt; see the notes after the results.", "values": {"has_imaginary_modes": false, "highest_frequency_cm-1": 1150, "optical_frequencies_at_gamma_cm-1": [66, 72, 75, 77, 83, 94, 95, 99, 99, 101, 108, 110, 112, 119, 120, 121, 124, 138, 142, 148, 152, 154, 164, 164, 166, 169, 176, 178, 182, 182, 183, 186, 190, 194, 204, 207, 218, 221, 226, 235, 237, 241, 241, 242, 243, 250, 268, 276, 279, 285, 295, 302, 309, 310, 311, 318, 318, 319, 321, 323, 329, 334, 349, 351, 355, 383, 395, 404, 407, 411, 411, 414, 419, 421, 435, 438, 442, 453, 455, 457, 463, 469, 471, 472, 492, 497, 497, 499, 516, 534, 539, 548, 556, 596, 598, 598, 598, 648, 650, 653, 655, 666, 672, 674, 675, 729, 730, 735, 747, 751, 756, 760, 762, 762, 765, 770, 770, 776, 778, 781, 793, 817, 821, 822, 822, 826, 826, 830, 836, 839, 839, 873, 879, 899, 922, 924, 930, 931, 938, 940, 942, 948, 971, 975, 977, 984, 989, 1004, 1037, 1038, 1039, 1139, 1146], "frequencies_at_zone_boundary_cm-1": {"q = (1/2, 0, 0)": [39, 39, 45, 45, 83, 83, 85, 85, 88, 88, 96, 96, 100, 100, 114, 114, 116, 116, 120, 120, 135, 135, 150, 150, 160, 160, 170, 170, 175, 175, 183, 183, 191, 191, 192, 192, 197, 197, 202, 202, 213, 213, 239, 239, 241, 241, 248, 248, 262, 262, 272, 272, 300, 300, 301, 301, 312, 312, 318, 318, 319, 319, 325, 325, 351, 351, 366, 366, 388, 388, 407, 407, 410, 410, 419, 419, 428, 428, 444, 444, 448, 448, 468, 468, 472, 472, 489, 489, 496, 496, 524, 524, 544, 544, 551, 551, 597, 597, 598, 598, 651, 651, 651, 651, 668, 668, 676, 676, 729, 729, 740, 740, 759, 759, 759, 759, 766, 766, 772, 772, 785, 785, 788, 788, 819, 819, 822, 822, 826, 826, 837, 837, 851, 851, 878, 878, 914, 914, 930, 930, 933, 933, 940, 940, 966, 966, 976, 976, 995, 995, 1037, 1037, 1039, 1039, 1143, 1143], "q = (0, 0, 1/2)": [55, 55, 56, 56, 64, 64, 82, 82, 91, 91, 92, 92, 100, 100, 108, 108, 121, 121, 131, 131, 136, 136, 154, 154, 165, 165, 170, 170, 172, 172, 179, 179, 186, 186, 189, 189, 201, 201, 215, 215, 229, 229, 235, 235, 240, 240, 253, 253, 264, 264, 279, 279, 291, 291, 308, 308, 314, 314, 316, 316, 321, 321, 327, 327, 344, 344, 347, 347, 395, 395, 402, 402, 407, 407, 411, 411, 434, 434, 440, 440, 453, 453, 469, 469, 474, 474, 488, 488, 494, 494, 502, 502, 537, 537, 549, 549, 596, 596, 598, 598, 648, 648, 654, 654, 670, 670, 674, 674, 731, 731, 737, 737, 754, 754, 762, 762, 765, 765, 776, 776, 778, 778, 795, 795, 821, 821, 822, 822, 830, 830, 831, 831, 835, 835, 877, 877, 905, 905, 926, 926, 934, 934, 941, 941, 963, 963, 973, 973, 987, 987, 1018, 1018, 1103, 1103, 1147, 1147], "q = (1/2, 0, 1/2)": [60, 60, 60, 60, 73, 73, 73, 73, 91, 91, 91, 91, 110, 110, 110, 110, 119, 119, 119, 119, 146, 146, 146, 146, 166, 166, 166, 166, 180, 180, 180, 180, 186, 186, 186, 186, 204, 204, 204, 204, 230, 230, 230, 230, 247, 247, 247, 247, 267, 267, 267, 267, 303, 303, 303, 303, 314, 314, 314, 314, 324, 324, 324, 324, 347, 347, 347, 347, 398, 398, 398, 398, 409, 409, 409, 409, 446, 446, 446, 446, 466, 466, 466, 466, 475, 475, 475, 475, 500, 500, 500, 500, 542, 542, 542, 542, 597, 597, 597, 597, 651, 651, 651, 651, 671, 671, 671, 671, 733, 733, 733, 733, 759, 759, 759, 759, 768, 768, 768, 768, 788, 788, 788, 788, 821, 821, 821, 821, 830, 830, 830, 830, 858, 858, 858, 858, 915, 915, 915, 915, 937, 937, 937, 937, 971, 971, 971, 971, 1002, 1002, 1002, 1002, 1124, 1124, 1124, 1124], "q = (1/2, 1/2, 0)": [72, 72, 84, 84, 90, 90, 100, 100, 108, 108, 109, 109, 117, 117, 123, 123, 125, 125, 125, 125, 141, 141, 151, 151, 156, 156, 164, 164, 176, 176, 184, 184, 194, 194, 197, 197, 212, 212, 226, 226, 233, 233, 256, 256, 262, 262, 274, 274, 284, 284, 300, 300, 301, 301, 304, 304, 316, 316, 321, 321, 321, 321, 330, 330, 337, 337, 359, 359, 392, 392, 394, 394, 406, 406, 419, 419, 425, 425, 435, 435, 436, 436, 460, 460, 465, 465, 467, 467, 480, 480, 491, 491, 596, 596, 598, 598, 604, 604, 606, 606, 635, 635, 641, 641, 651, 651, 654, 654, 712, 712, 714, 714, 719, 719, 721, 721, 756, 756, 764, 764, 777, 777, 779, 779, 796, 796, 820, 820, 830, 830, 833, 833, 879, 879, 881, 881, 901, 901, 906, 906, 962, 962, 968, 968, 979, 979, 994, 994, 1035, 1035, 1039, 1039, 1063, 1063, 1065, 1065], "q = (1/2, 1/2, 1/2)": [75, 75, 75, 75, 93, 93, 93, 93, 106, 106, 106, 106, 125, 125, 125, 125, 135, 135, 135, 135, 148, 148, 148, 148, 156, 156, 156, 156, 181, 181, 181, 181, 192, 192, 192, 192, 221, 221, 221, 221, 242, 242, 242, 242, 265, 265, 265, 265, 295, 295, 295, 295, 305, 305, 305, 305, 311, 311, 311, 311, 329, 329, 329, 329, 349, 349, 349, 349, 393, 393, 393, 393, 413, 413, 413, 413, 430, 430, 430, 430, 447, 447, 447, 447, 468, 468, 468, 468, 483, 483, 483, 483, 602, 602, 602, 602, 603, 603, 603, 603, 640, 640, 640, 640, 650, 650, 650, 650, 715, 715, 715, 715, 717, 717, 717, 717, 760, 760, 760, 760, 778, 778, 778, 778, 808, 808, 808, 808, 831, 831, 831, 831, 880, 880, 880, 880, 902, 902, 902, 902, 969, 969, 969, 969, 984, 984, 984, 984, 1050, 1050, 1050, 1050, 1053, 1053, 1053, 1053], "q = (0, 1/2, 0)": [76, 76, 79, 79, 92, 92, 103, 103, 105, 105, 106, 106, 116, 116, 120, 120, 124, 124, 134, 134, 143, 143, 148, 148, 155, 155, 166, 166, 178, 178, 185, 185, 185, 185, 191, 191, 214, 214, 229, 229, 239, 239, 252, 252, 260, 260, 281, 281, 282, 282, 295, 295, 308, 308, 309, 309, 310, 310, 319, 319, 322, 322, 331, 331, 343, 343, 347, 347, 389, 389, 399, 399, 407, 407, 420, 420, 427, 427, 430, 430, 440, 440, 451, 451, 463, 463, 471, 471, 485, 485, 488, 488, 595, 595, 599, 599, 605, 605, 605, 605, 640, 640, 640, 640, 650, 650, 653, 653, 712, 712, 714, 714, 719, 719, 721, 721, 756, 756, 764, 764, 777, 777, 779, 779, 795, 795, 820, 820, 832, 832, 834, 834, 877, 877, 882, 882, 899, 899, 907, 907, 960, 960, 972, 972, 976, 976, 995, 995, 1035, 1035, 1038, 1038, 1063, 1063, 1065, 1065], "q = (0, 1/2, 1/2)": [77, 77, 77, 77, 93, 93, 93, 93, 108, 108, 108, 108, 120, 120, 120, 120, 135, 135, 135, 135, 149, 149, 149, 149, 158, 158, 158, 158, 179, 179, 179, 179, 191, 191, 191, 191, 223, 223, 223, 223, 240, 240, 240, 240, 266, 266, 266, 266, 295, 295, 295, 295, 304, 304, 304, 304, 314, 314, 314, 314, 330, 330, 330, 330, 342, 342, 342, 342, 396, 396, 396, 396, 411, 411, 411, 411, 428, 428, 428, 428, 448, 448, 448, 448, 469, 469, 469, 469, 482, 482, 482, 482, 602, 602, 602, 602, 604, 604, 604, 604, 643, 643, 643, 643, 646, 646, 646, 646, 716, 716, 716, 716, 717, 717, 717, 717, 760, 760, 760, 760, 778, 778, 778, 778, 806, 806, 806, 806, 833, 833, 833, 833, 879, 879, 879, 879, 902, 902, 902, 902, 968, 968, 968, 968, 985, 985, 985, 985, 1050, 1050, 1050, 1050, 1052, 1052, 1052, 1052]}, "dispersion_cm-1": {"(ζ, 0, 0)": {"ζ = 0": [0, 0, 0, 68, 72, 75, 77, 83, 94, 95, 99, 99, 101, 108, 110, 113, 119, "…", 1037, 1039, 1039, 1139, 1146], "ζ = 1/4*": [20, 23, 43, 57, 64, 80, 80, 85, 92, 95, 97, 100, 100, 108, 114, "…", 1037, 1038, 1041, 1140, 1145], "ζ = 1/2": [39, 39, 45, 45, 83, 83, 85, 85, 88, 88, 96, 96, 100, 100, 114, 114, 116, 116, 120, 120, 135, 135, 150, 150, 160, 160, 170, 170, 175, 175, "…", 976, 976, 995, 995, 1037, 1037, 1039, 1039, 1143, 1143]}, "(0, ζ, 0)": {"ζ = 0": [0, 0, 0, 66, 72, 75, 77, 83, 94, 95, 99, 99, 101, 108, 112, 114, 119, "…", 1037, 1039, 1039, 1140, 1146], "ζ = 1/4*": [50, 53, 76, 80, 81, 82, 84, 85, 101, 102, 104, 106, 107, 114, 115, "…", 1032, 1034, 1039, 1108, 1109], "ζ = 1/2": [76, 76, 79, 79, 92, 92, 103, 103, 105, 105, 106, 106, 116, 116, 120, 120, 124, 124, 134, 134, 143, 143, 148, 148, 155, 155, 166, 166, 178, 178, "…", 995, 995, 1035, 1035, 1038, 1038, 1063, 1063, 1065, 1065]}, "(0, 0, ζ)": {"ζ = 0": [0, 0, 0, 66, 72, 75, 77, 83, 95, 95, 99, 99, 101, 108, 110, 112, 119, "…", 1039, 1039, 1131, 1139, 1146], "ζ = 1/4*": [29, 30, 47, 63, 73, 74, 74, 77, 90, 93, 93, 97, 101, 105, 108, 117, "…", 1032, 1064, 1128, 1137, 1150], "ζ = 1/2": [55, 55, 56, 56, 64, 64, 82, 82, 91, 91, 92, 92, 100, 100, 108, 108, 121, 121, 131, 131, 136, 136, 154, 154, 165, 165, 170, 170, 172, 172, "…", 973, 973, 987, 987, 1018, 1018, 1103, 1103, 1147, 1147]}}, "density_of_states": {"bin_width_cm-1": 100, "percent_of_modes": [7, 17, 11, 12, 13, 3, 7, 11, 7, 8, 4, 1]}, "mean_frequency_cm-1": 489, "mean_frequency_by_element_cm-1": {"Gd": 134, "Ge": 309, "B": 827, "O": 515}, "debye_temperature_of_the_mean_frequency_K": 938, "widest_gap_cm-1": 35, "branch_groups": [{"branches": 100, "range_cm-1": [0, 626], "kinetic_energy_percent": {"O": 61, "Gd": 24, "Ge": 10}}, {"branches": 8, "range_cm-1": [635, 677], "kinetic_energy_percent": {"O": 88}}, {"branches": 48, "range_cm-1": [712, 1150], "kinetic_energy_percent": {"O": 58, "B": 39}}], "zero_point_energy_meV_per_atom": 90.9, "vibrational_free_energy_meV_per_atom": {"50 K": 91, "100 K": 90, "200 K": 82, "298 K": 69, "600 K": -2, "1000 K": -148}, "vibrational_entropy_J_per_K_mol_atoms": {"50 K": 1.0, "100 K": 3.9, "200 K": 10.0, "298 K": 15.6, "600 K": 29.0, "1000 K": 40.6}, "isochoric_heat_capacity_J_per_K_mol_atoms": {"50 K": 2.4, "100 K": 6.1, "200 K": 12.0, "298 K": 16.0, "600 K": 21.6, "1000 K": 23.6}, "isochoric_specific_heat_at_298_K_J_per_g_K": 0.388, "mean_on_site_force_constant_N_per_m": {"Gd": 217, "Ge": 609, "B": 476, "O": 307}, "rms_displacement_along_one_axis_at_298_K_Å": {"Gd": 0.067, "Ge": 0.063, "B": 0.065, "O": 0.077}, "rms_displacement_along_one_axis_at_0_K_Å": {"Gd": 0.031, "Ge": 0.034, "B": 0.049, "O": 0.053}, "rms_displacement_by_axis_at_298_K_Å": {"Gd": {"a": 0.062, "b": 0.065, "c": 0.075}, "Ge": {"a": 0.058, "b": 0.064, "c": 0.067}, "B": {"a": 0.064, "b": 0.062, "c": 0.068}, "O": {"a": 0.072, "b": 0.076, "c": 0.082}}}, "structure": {"cell": {"a": 13.518, "b": 4.421, "c": 9.337}, "sites": [["Gd", "8d", 0.1401, 0.0414, 0.0257], ["Ge", "4c", 0, 0.5748, 0.25], ["B", "8d", 0.2003, 0.4692, 0.2965], ["O", "8d", 0.0045, 0.2033, 0.9019], ["O", "8d", 0.1067, 0.343, 0.2327], ["O", "8d", 0.1922, 0.4622, 0.45], ["O", "8d", 0.2159, 0.2178, 0.7413]], "relaxed_in": "r²SCAN", "starting_structure": "a measured one from the Crystallography Open Database"}, "ground_state": {"method": "r²SCAN", "program": "dft", "energy_above_hull_meV_per_atom": 0, "magnetic_order": "antiferromagnetic", "kind_of_order_is_decided_in_this_method": false}, "notes_on_the_results": {"notes": ["The optical frequencies at Γ are without the shift of the longitudinal modes, which takes none above the highest.", "The zone's boundary is listed only where a wave doubles the cell. The softest mode there has 64% of its kinetic energy on Gd, 21% on O and 12% on Ge, and moves the atoms mostly along c.", "The forces are those of its calculated antiferromagnetic order at 0 K.", "The remaining notes are on the crystal's structure and ground state.", "The magnetic order is undecided, since the lowest states are too close to rank with confidence.", "The gap depends on the order: in r²SCAN and on the same k-points, another state, with a net moment of 3.5 μB per formula unit, has a gap that is 0.06 eV narrower."]}, "run_times": {"this_property": ["r²SCAN single point, 181 runs (spin-polarised): from 49 s (52 atoms, 32 k-points) to 3.9 min (104 atoms, 16 k-points) on 16 vCPUs (AMD EPYC), summing to 6.0 h.", "PBEsol single point (52 atoms, 16 k-points, spin-polarised): 48 s on 4 vCPUs (AMD EPYC).", "PBEsol single point (52 atoms, 72 k-points, spin-polarised): 50 s on 16 vCPUs (AMD EPYC).", "PBEsol relaxation (52 atoms, 16 k-points, spin-polarised, 7 steps): 40 s on 16 vCPUs (AMD EPYC).", "PBEsol single point with band energies, 3 runs (52 atoms, 72 k-points, spin-polarised): from 51 s (bands at 8 k-points) to 1.7 min (bands at 60 k-points) on 16 vCPUs (AMD EPYC), summing to 4.0 min.", "PBEsol DFPT permittivity and Born charges with their ground state (52 atoms, 16 k-points, further k-points of its own for the field's response, spin-polarised): 99 s on 16 vCPUs (AMD EPYC).", "phonopy, phonon spectrum and thermal properties from given force constants (52 atoms): 11 s on 4 vCPUs (AMD EPYC).", "phonopy, phonon density of states from given force constants (52 atoms): 5 s on 4 vCPUs (AMD EPYC).", "phonopy, phonon dispersion from given force constants (52 atoms): 3 s on 4 vCPUs (AMD EPYC).", "Together these used 98 vCPU-hours."]}}